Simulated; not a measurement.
{"formula": "FrNiCl3", "space_group": "P6_3/mmc", "property": "a calculation that gave no result", "of": {"calculation": "magnetocrystalline anisotropy", "settings": {"functional": "r2SCAN", "self-consistent": false}}, "method": {"name": "magnetocrystalline anisotropy, for the crystal as relaxed in r²SCAN+U+rVV10 (U = 2.4 eV on Ni)", "program": "dft"}, "notes": ["The remaining notes are on the crystal's structure and ground state.", "Nearly all the compounds of Fr from which the hull is built are copies of like elements' compounds, so a missing competing phase is likelier than usual.", "In our tests on five chlorides and bromides, the gap in r²SCAN with a U was up to 1.5 eV too narrow.", "r²SCAN+U+rVV10 can choose the wrong magnetic order, or give one to a crystal that really has none."], "structure": {"cell": {"a": 7.231, "c": 5.932}, "sites": [["Fr", "2c", "1/3", "2/3", 0.25], ["Ni", "2a", 0, 0, 0], ["Cl", "6h", 0.8476, 0.6952, 0.25]], "relaxed_in": "r²SCAN+U+rVV10 (U = 2.4 eV on Ni)", "starting_structure": "a guess, made by putting other elements into another crystal's structure, with its cell estimated from like compounds, by learned potentials and a fit to DFT's volumes"}, "ground_state": {"method": "r²SCAN+U+rVV10", "program": "dft", "energy_above_hull_meV_per_atom": 0, "magnetic_order": "antiferromagnetic"}, "notes_on_the_results": {"notes": ["The anisotropy is not settled, since the spins' response to spin–orbit coupling comes out unstable. An unstable response may be the method's fault, or the calculated collinear order may be no minimum."]}, "run_times": {"this_calculation": ["r²SCAN single point with force-theorem magnetic anisotropy, stopped by an error, 3 runs (20 atoms, 16 k-points, spin-polarised): 62 to 96 s each on 16 vCPUs (Intel Xeon), summing to 4.1 min."]}}